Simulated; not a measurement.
{"formula": "Cu2GaSeS2", "space_group": "Cc", "property": "orbital make-up of the electronic states", "method": {"name": "r²SCAN, with Löwdin's projections of the states", "program": "our DFT code", "known_error": "In our tests on 61 crystals, our DFT code and VASP agreed within 0.05 eV on a centre and 1 point on a share nine times in ten, but another choice of orbitals often changes a share by 10 to 60% of itself, and typically moves a centre by 0.1 eV, or by 0.3 for an early metal's d and 0.7 for a metal's p."}, "notes": ["Our DFT code projects the states on free atoms' orbitals, made orthogonal by Löwdin's method, and our own script averages over energy, so counts and shares are approximate.", "A shell's centre is the mean energy of the middle 80% of its filled states, over all its element's atoms, and its marks are the means around their 10% and 90% points. Its count includes its share of the bonds, so a formally empty shell has one too.", "Energies are from the Fermi level, and states are counted down to −12 eV, or −17 for Ga 4s, Ga 4p, Se 4p and S 3p. A shell may have gaps between its marks, so its centre is a mean and needn't be a level. Weight in a distant band can pull a mark far out, and the centre too.", "Densities of states are of both spins, and are converged to about 5%, except beside narrow peaks and in dips. Those at the Fermi level are averaged over about 0.1 eV, so beside a steep edge they take in its tail.", "The rest of the states lies in shells that aren't named, such as most elements' outer s, or in no orbital, as between the atoms. Most metals' empty p shells aren't projected on, so their neighbours' counts and shares take in part of that weight.", "These states are calculated without spin–orbit coupling, which would split Se 4p."], "structure": {"cell": {"a": 6.576, "b": 11.337, "c": 6.534, "beta": 109.26}, "sites": [["Cu", "4a", 0, 0.0822, 0], ["Cu", "4a", 0.0356, 0.2401, 0.5024], ["Ga", "4a", 0.0379, 0.4084, 0.0232], ["Se", "4a", 0.3942, 0.0871, 0.1303], ["S", "4a", 0.3989, 0.2535, 0.6363], ["S", "4a", 0.4035, 0.416, 0.1353]], "relaxed_in": "r²SCAN", "starting_structure": "a calculated one from the Open Quantum Materials Database"}, "values": {"filled_shells": {"Cu 3d": {"electrons_per_atom": 9.6, "centre_eV": -2.19, "lower_mark_eV": -4.0, "upper_mark_eV": -0.8}, "Ga 4s": {"electrons_per_atom": 1.0, "centre_eV": -7.93, "lower_mark_eV": -14.2, "upper_mark_eV": -3.7}, "Ga 4p": {"electrons_per_atom": 1.7, "centre_eV": null, "lower_mark_eV": null, "upper_mark_eV": -1.6}, "Se 4p": {"electrons_per_atom": 4.6, "centre_eV": -3.36, "lower_mark_eV": -6.1, "upper_mark_eV": -0.8}, "S 3p": {"electrons_per_atom": 4.8, "centre_eV": -3.75, "lower_mark_eV": -5.9, "upper_mark_eV": -0.7}}, "states_at_the_fermi_level_per_eV_per_atom": 0.49, "mean_states_per_eV_per_atom_in_ranges_from_the_fermi_level": {"−1.5 to 0 eV": 0.9, "−0.3 to 0 eV": 0.58, "0 to 0.3 eV": 0.42, "0 to 1.5 eV": 0.11}, "shares_at_the_fermi_level_percent": {"Cu 3d": 43, "S 3p": 40, "Se 4p": 12, "Ga 4p": 1, "the rest": 4}, "states_at_the_fermi_level_per_eV_per_atom_of_its_element": {"Cu 3d": 0.63, "Ga 4s": 0.008, "Ga 4p": 0.04, "Se 4p": 0.34, "S 3p": 0.58}}, "ground_state": {"method": "r²SCAN", "program": "our DFT code", "energy_above_hull_meV_per_atom": 1, "magnetic_order": "none"}, "notes_on_the_results": {"notes": ["Part of Ga 4p lies far down, among the s bands, which pull its lower mark down to −13.6 eV, and can pull its centre too, which comes out at −6.53 eV, so neither is given as a value.", "Within 1.5 eV of the Fermi level the density of states, per eV and atom and averaged over about 0.1 eV, is highest (1.22) at −1.45 eV. It stays above half of that from −2.43 to −0.18 eV, which reaches beyond those 1.5 eV. Within 1.5 eV of the Fermi level it is lowest (0.000) at +1.35 eV."]}, "run_times": {"this_property": ["Our DFT code, r²SCAN single point with density of states (12 atoms, 294 k-points, 1,584-point k-mesh for the density of states): 1.7 min on 16 vCPUs (AMD EPYC)."]}}